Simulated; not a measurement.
{"formula": "CsRbC2", "space_group": "Pnma", "property": "band gap under pressure", "method": {"name": "r²SCAN, from cells of slightly less and more volume with the shape and atoms relaxed, at 0 K", "program": "dft", "known_error": "In our tests of r²SCAN on nine mostly stiff crystals without moments, the gap's dE/d ln V was on average 1.0 eV from the measured one and its dE/dP 7 meV per GPa, though a soft crystal's error per GPa can be many times that."}, "notes": ["The remaining notes are on the crystal's structure and ground state.", "The gap in r²SCAN is typically 20 to 30% too narrow, by our tests."], "caution": "Some of these results are doubtful; see the notes after them.", "structure": {"cell": {"a": 8.257, "b": 5.997, "c": 9.51}, "sites": [["Cs", "4c", 0.0292, 0.25, 0.1761], ["Rb", "4c", 0.1387, 0.25, 0.5885], ["C", "8d", 0.2371, 0.6449, 0.3941]], "relaxed_in": "r²SCAN", "starting_structure": "a calculated one from the Materials Project"}, "values": {"gap_slope_with_pressure_meV_per_GPa": null, "gap_slope_with_log_volume_eV": null, "least_direct_gap_slope_with_log_volume_eV": 0.06, "hydrostatic_bulk_modulus_GPa": 17.6}, "ground_state": {"method": "r²SCAN", "program": "dft", "energy_above_hull_meV_per_atom": 222, "band_gap_eV": 3.81, "magnetic_order": "none"}, "notes_on_the_results": {"notes": ["With 2% less and more volume (steps of 0.02 in ln V), and the shape and atoms relaxed, the pressure changes by +0.37 and −0.34 GPa, which is a bulk modulus of 17.6 GPa. Each 1% of volume changes a by 0.51%, b by 0.24% and c by 0.25%.", "The r²SCAN gap changes by −12 meV when squeezed and by 0 meV when stretched. Those make no single slope, as the top of the valence bands moves to another k-point when squeezed. The squeezed side alone gives a dE/d ln V of 0.59 eV and the stretched side 0.02, and neither counts as a result.", "The least direct gap changes by −2 meV when squeezed and by 0 meV when stretched, so its dE/d ln V is 0.06 eV and its dE/dP is −3.4 meV per GPa. The two sides differ, so that slope is rough.", "A slope of under 1 eV in the volume is within the method's error, so even its sign is unsure."]}, "run_times": {"this_property": ["r²SCAN relaxation in a fixed cell, 8 runs (16 atoms, 90 k-points): from 10 s (2 steps) to 18 s (3 steps) on 16 vCPUs, summing to 96 s.", "r²SCAN single point with band energies, 3 runs (16 atoms, 24 k-points, bands at 56 k-points): 12 to 18 s each on 16 vCPUs (Intel Xeon), summing to 43 s.", "Together these used 37 vCPU-minutes."]}}